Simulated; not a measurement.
{"formula": "CsInUTe3", "space_group": "P2_1/m", "property": "magnetic ground state among collinear orders", "method": {"name": "r²SCAN+rVV10", "program": "dft", "known_error": "On compounds of Ce, Yb and the actinides in our tests, it told rightly whether a magnet has a net moment or is an antiferromagnet in 29 of 41, and gave moments to 30 of 43 that have no magnetic order. Its competing phases and elements may have used any of our builds. Put on one zero, their energies agreed within 0.13 meV per atom in nine of ten, but about one magnetic run in fifty ended in another state."}, "notes": ["The moments are spins alone, and a site's is that within a sphere whose radius is about 0.4 of its atom's shortest bond.", "A label such as Te1 counts that element's sites, in the structure's order.", "The values with spin–orbit coupling rest on a further run, with no atom moved and the spins started along c. All the others leave it out. A small change in an actinide's spin doesn't show that the coupling matters little.", "The polarisation is averaged over about 0.1 eV.", "A partly filled 5f shell has several states in r²SCAN, and a calculation can end in one that is up to 0.1 eV per atom above the lowest, with another gap and another ranking of the magnetic orders. In our tests, r²SCAN's volumes for metals with moments on uranium ran from 4% too small to 7% too large.", "The moments on uranium are the spins alone, without the orbital moment, which opposes the spin and is usually as large or larger. The real moments on uranium, and their order, may be quite different, and in many such metals they vanish.", "DFT can miss strong correlation in the 5f bands of uranium, so the real states at the Fermi level may be quite different.", "r²SCAN+rVV10 can give a metal moments that are too large, or that the real one lacks, and can choose the wrong order."], "caution": "Some of these results are doubtful; see the notes after them.", "values": {"magnetic_order": "ferromagnetic", "kind_of_order_is_decided_in_this_method": false, "net_moment_μB_per_formula_unit": 2.5, "magnetisation_T": 0.12, "site_moments_μB": {"U": 2.46, "Te1": -0.04, "Te2": -0.08, "Te3": -0.05}, "spin_polarisation_at_fermi_level_percent": 71, "with_spin_orbit": {"sizes_of_spin_moments_μB": {"U": 2.3}, "net_spin_moment_μB_per_formula_unit": 2.33}, "without_it_on_the_same_k_points": {"sizes_of_spin_moments_μB": {"U": 2.44}, "net_spin_moment_μB_per_formula_unit": 2.43}, "list_of_orders_from_another_structure_or_filling": [{"order": "spins opposed in all of the U–U pairs at 4.33 Å, half at 4.50 Å, half at 8.91 Å and half at 9.15 Å", "energy_meV_per_magnetic_atom": -9.1}, {"order": "parallel spins", "energy_meV_per_magnetic_atom": 0}, {"order": "spins opposed in none of the U–U pairs at 4.33 Å, none at 4.50 Å, all at 8.91 Å and none at 9.15 Å", "energy_meV_per_magnetic_atom": 0.6}, {"order": "spins opposed in none of the U–U pairs at 4.33 Å, none at 4.50 Å, none at 8.91 Å and all at 9.15 Å", "energy_meV_per_magnetic_atom": 1.9}]}, "structure": {"cell": {"a": 10.606, "b": 4.349, "c": 10.614, "beta": 105.67}, "sites": [["Cs", "2e", 0.1787, 0.25, 0.2208], ["In", "2e", 0.1076, 0.25, 0.5549], ["U", "2e", 0.6474, 0.25, 0.1594], ["Te", "2e", 0.1376, 0.25, 0.8376], ["Te", "2e", 0.5635, 0.25, 0.8553], ["Te", "2e", 0.6973, 0.25, 0.4566]], "relaxed_in": "r²SCAN+rVV10", "starting_structure": "a calculated one from the Alexandria database"}, "ground_state": {"method": "r²SCAN+rVV10", "program": "dft", "energy_above_hull_meV_per_atom": 18}, "notes_on_the_results": {"notes": ["By their coarse meshes of k-points, the list's energies can be several meV off.", "The runs in the list of orders had another structure, spin state or filling of the orbitals than the ground state, so their energies don't measure the coupling of its spins.", "The magnetic order is undecided, since an order that lay near or below parallel spins in rougher runs has no final run on this structure. The values are for the lowest that has one.", "This is the lowest state found from ten collinear starts. The list's distances and energies, per U, are from rougher runs with fewer k-points, on the structure to which parallel spins first relaxed. With the two compared states relaxed and with the full k-points, the best other state lies 24 meV per U higher. The list leaves out further states, from +2.9 up.", "Parallel spins gain 36 meV per U by a distortion that changes the crystal's symmetry, to which an opposed order led. Much of that gain may come from another filling of the f orbitals, and not from the atoms' moves.", "A distortion to a lower symmetry strains the crystal by up to 0.5% and shifts atoms by up to 0.03 Å, which is averaged out in the structure that is given.", "Another order, which lay 0.6 meV per U above parallel spins in the rougher runs, has no final run on this state's structure. So their lead may be smaller."]}}